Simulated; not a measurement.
{"title": "A matched pair for the selective deposition of Mo: MoCl₅, with aniline as the inhibitor, on Mo(110) and on H-terminated Si₃N₄", "precursor": "MoCl₅ [molybdenum pentachloride]", "inhibitor": "aniline", "co-reactant": "H₂ [hydrogen]", "series": ["Selective deposition: MoCl₅ [molybdenum pentachloride], after aniline, on two surfaces. The first is bare Mo(110), and the second is each member in turn"], "method": "Plane-wave PAW DFT, on periodic slabs. Learned potentials quenched any glass and proposed the poses and paths, and r²SCAN+rVV10 refined the lowest, so it gives the structures, bond lengths and charges. The other functionals' energies are single points on those structures, with hybrids only where the slab has a gap. A lower pose or path may exist, and only a few sorts of first reaction were searched. On a layer those were up to three sorts at what is left of the surface, and one attack on the inhibitor.", "known_errors": "Such calculations failed our test of whether they predict a measured selectivity. A kinetic rule, which we fixed beforehand, turned their energies into a call of growth on one surface, on the other, or with no selectivity. It was right for 22 of 50 published cases (44%), where always saying “no selectivity” is right for 25. Of the 25 selective cases it got 6 and had 3 backwards, and it called 9 of the other 25 selective. Where all the functionals agreed it was right for 19 of 38. On 24 further cases it got 11, as does that same guess. This tests the slabs, the energies and that rule together, and says nothing of any one energy's accuracy. The simpler comparisons of rates that are given here weren't tested themselves, and neither they nor the methods' agreement should be read as a forecast of whether or where a film grows. Each surface is one small, ideal patch, which is taken to stay as it is. A rate is that of the most reactive site that was found, however scarce, so a face with few such sites can seem as reactive as one with many. Steps, grain boundaries, dirt, later reactions, the precursor's decomposition in the gas and the growth of nuclei are left out, so a ratio of first steps' rates isn't a film's selectivity. This method's transition states missed our check against measurements: r²SCAN+rVV10 put 18 of 19, mostly of small molecules on silicon and metals, lower against the gas than experiments do, and was off by 0.38 eV on average (76% of their mean size, or 3.7 decades in a rate at 250 °C), and rev-vdW-DF2 by 0.30 eV (59%). A second check judged r²SCAN+rVV10's mean errors by pass marks that we fixed beforehand. Its measurements are mostly of small molecules, and its desorptions mostly of weakly bound ones, near 200 K. The 55 free-energy barriers to desorption from metals were 22% off, mostly too high, which passes, but is no better than guessing one value for all (rev-vdW-DF2 was 30% off, mostly too low, and misses). Without Au and Ag r²SCAN+rVV10's error is 32%, which would miss. The 31 on bare oxides and graphite were 18% off, which passes (rev-vdW-DF2 was 29% off, and misses). The 20 prefactors of desorption were 1.5 decades off, mostly too high, which only just passes, but is no better than guessing one value for all. The 16 free-energy barriers to a first reaction on metals were 26% off, mostly too low, which misses (rev-vdW-DF2 was 26% off, mostly too low, and misses). The 14 free-energy barriers to a layer's decomposition on metals were 51% off, mostly too high, which misses, and is no better than guessing one value for all (rev-vdW-DF2 was 50% off, and misses). The worst was four times too high, in a perfect layer that left its fragments no free site, and 3 more layers gave no value. The 10 chances that a precursor reacts at a collision were 4.2 decades off, too high in 8, which misses, and is no better than guessing one value for all (rev-vdW-DF2 was 4.0 decades off, too high in 8, and misses). About half of those references are our estimates from the dose that saturates a face, whereas the calculation is for its best site. The 12 chances that H₂ or CH₄ reacts at a collision with a metal were 1.6 decades off, too high in 12, which passes (rev-vdW-DF2 was 1.0 decades off, too high in 10, and passes). The 43 full layers' densities were 27% off, which misses. On metals the outcome was right for 42 of 43 molecules that react on heating, and 18 of 27 that leave whole, which misses. Another 5 of its slowest cases hadn't ended. No rate was checked for a precursor of Mo, Ru or Hf, on a native oxide, or for any precursor on a layer.", "definitions": "Energies are electronic ones, in eV, with no zero-point term. A binding energy, a top and a reaction energy count from the surface and the molecule apart, and are negative where they lie lower. A reaction's top is its highest saddle, or what stands in for one, and its products may lie higher still. Its barrier is that top above the whole molecule's bound state, as it's given. No barrier was searched between that state and the gas or a path's start, so the desorption barrier is taken as the binding's size. A reaction's values are those of the site where its path was followed, and its product may lie lower at another. A table of the fastest reaction's rates takes each method's own fastest at each temperature. But on a layer each reaction's way in from the gas was followed too, and gives the top where it's the harder step. A layer's loss counts from the intact layer, with any co-reactant apart. It's that of one of the better-held molecules, so a weaker one may go sooner, and the last ones later. A method that has no value for it is given r²SCAN+rVV10's in the fates. Those and the uptakes are a freshly dosed layer's, before any co-reactant. A star marks what is bound to the surface, and ·H a molecule or ligand that has taken up a hydrogen.", "rates": {"about": "Rates are by transition-state theory, from each named method's energies on r²SCAN+rVV10's structures, with a value for each temperature. The spread is the range of the methods' logarithms. rev-vdW-DF2 and optB88-vdW are close kin, so their agreement shows little. Gases are ideal, with their translation, rigid rotation, symmetry number and spin. Calculated vibrations are r²SCAN+rVV10's harmonic ones, of the whole molecule and of the surface's light atoms that it engages. A small imaginary one counts as real, and any under 50 cm⁻¹ is raised to that. Vibrations from the clean face are r²SCAN+rVV10's harmonic ones for the same sort of state without the inhibitor, so they leave out any entropy that crowding takes. Estimated vibrations come from a rule of ours, which turns a gas's rigid motions into soft vibrations and is fitted to calculated ones, so their prefactors are only typical ones. On 919 calculated states, most of them outside that fit, it misses the free energy's thermal part by 12% on average (about 13-fold in a rate at 280 °C), and by far more with bulky ligands, so it's shifted to match a like calculated state where there is one. Every site is taken to cover 0.2 nm², to match the calculated one, to ignore its neighbours and to trap each molecule that strikes it while it's empty. Desorption follows from that by detailed balance. “At once” marks a constant over kT/h, about 10¹³ s⁻¹, where this theory fails and no spread is given. A reaction's rate is how fast an unreacted site is converted for good, if that were its only reaction. A product can fall back until its by-product leaves, or until a further step uses it up, which is assumed to take a second. Only the time that a site spends unreacted is counted, unless a reaction's note says otherwise, so a rate can exceed that step's. A reaction with no barrier, whose product lies below the bound molecule, is taken straight from the gas, with no wait as that molecule, so its rate is an upper limit. A layer's group that leaves as a molecule counts as lost only once it's in the gas. An H atom that splits off an arriving molecule on a metal is assumed not to return. The rate includes the wait for a molecule, so it can't exceed the collisions, and methods that all reach that limit may still differ on the barrier. Tunnelling, other conformers and a weakly bound molecule's free gliding are left out, so the spread isn't the whole error. These are single steps on an ideal face, and not rates of growth.", "celsius": [250, 400, 550], "pressures_Pa": {"precursor": 10, "inhibitor": 100, "co-reactant": 100}}, "surfaces": {"Mo(110)": {"is": "bare Mo(110)", "work_function_eV": {"r²SCAN+rVV10": 4.74}}, "H-terminated Si₃N₄": {"is": "β-Si₃N₄(0001) with 6.0 Si–H and 6.0 NH per nm²", "note": "The crystal's own narrow channels run straight through the slab, to its held back.", "slab's_band_edges_from_the_vacuum_eV": {"r²SCAN+rVV10": {"highest_filled": -5.17, "lowest_empty": -0.59}, "HSE06-D3(BJ)": {"highest_filled": -5.73, "lowest_empty": -0.74}}}}, "precursor_on_the_clean_surfaces": {"Mo(110)": {"cell": "1.12 nm², 64 atoms before the gas, 3×3 k-points and 510 eV", "doubts": ["Some of these results are doubtful; see the notes after them."], "whole_molecule": {"held_by": "4 bonds between its Mo and the face's Mo and 8 bonds between its Cl and the face's Mo", "shortest_distances_Å": {"its Mo to the face's Mo": 2.58, "its Cl to the face's Mo": 2.41}, "its_most_stretched_bond": "Mo–Cl, by 16%", "bader_charge_of_the_bound_molecule_e": -1.8, "binding_energy_eV": {"r²SCAN+rVV10": -6.78, "rev-vdW-DF2": -6.31, "optB88-vdW": -6.23, "spread": "0.55 eV (8%)"}, "vibrations": "calculated", "desorption": {"log10_prefactor_per_second_at_400_C": 17.4, "log10_rate_constant_per_second": {"r²SCAN+rVV10": [-46.6, -32.3, -23.3], "rev-vdW-DF2": [-42.0, -28.8, -20.4], "optB88-vdW": [-41.3, -28.2, -19.9], "spread": [5.3, 4.1, 3.4]}}}, "fastest_reaction_by_r²SCAN+rVV10_at_400_C": {"equation": "MoCl₅ → MoCl₄* + Cl*", "doubts": ["Some of these results are doubtful; see the notes after them."], "sort": "scission of its Mo–Cl bond", "bader_charge_of_the_gas's_atoms_at_its_end_e": -2.19, "reaction_energy_eV": {"r²SCAN+rVV10": -7.56, "rev-vdW-DF2": -6.98, "optB88-vdW": -6.85, "spread": "0.71 eV (9%)"}, "vibrations": "calculated", "notes_on_the_results": {"doubts": ["No barrier was found on the path to its product, so its rate is an upper limit."]}}, "log10_rate_of_the_fastest_reaction_per_site_per_second": {"r²SCAN+rVV10": [4.1, 4.1, 4.0], "rev-vdW-DF2": [4.1, 4.1, 4.0], "optB88-vdW": [4.1, 4.1, 4.0], "spread": [0.0, 0.0, 0.0]}, "notes_on_the_results": {"doubts": ["The search for poses also met a reacted state (MoCl₅ → MoCl₃* + Cl* + Cl*) at about -7.7 eV in r²SCAN+rVV10, below the bound molecule and every product on the surface that is given. No path to it is given, so the molecule may be held more firmly than these values and rates suggest."]}}, "H-terminated Si₃N₄": {"cell": "1.50 nm², 141 atoms before the gas, 1×1 k-points and 510 eV", "doubts": ["Some of these results are doubtful; see the notes after them."], "whole_molecule": "No adsorbed state in which it stays whole is given.", "fastest_reaction_by_r²SCAN+rVV10_at_400_C": {"equation": "Si–H* + MoCl₅ → Si–Cl* + MoHCl₄", "sort": "a swap of its Cl for the hydrogen of the face's Si–H", "lengths_at_its_top_Å": {"Si–H, parting": 2.03, "Si–Cl, forming": 2.35, "Mo–H, forming": 1.72}, "top_eV": {"r²SCAN+rVV10": 0.3, "rev-vdW-DF2": 0.41, "optB88-vdW": 0.3, "HSE06-D3(BJ)": -0.08, "spread": "0.49 eV (163%)"}, "reaction_energy_with_the_by_product_in_the_gas_eV": {"r²SCAN+rVV10": -0.32, "rev-vdW-DF2": -0.23, "optB88-vdW": -0.21, "HSE06-D3(BJ)": -0.51, "spread": "0.30 eV (94%)"}, "desorption_barrier_of_the_by_product_eV": {"r²SCAN+rVV10": 0.48, "rev-vdW-DF2": 0.4, "optB88-vdW": 0.55, "HSE06-D3(BJ)": 0.65, "spread": "0.25 eV (52%)"}, "vibrations": "calculated and estimated"}, "log10_rate_of_the_fastest_reaction_per_site_per_second": {"r²SCAN+rVV10": [-5.0, -4.2, -3.7], "rev-vdW-DF2": [-6.0, -5.0, -4.2], "optB88-vdW": [-4.9, -4.2, -3.5], "HSE06-D3(BJ)": [-1.3, -1.3, -1.3], "spread": [4.7, 3.7, 2.9]}, "other_reactions": [{"equation": "Si–H* + MoCl₅ → Si–MoCl₄* + HCl", "doubts": ["Its top is the highest structure on the lowest way through all that DFT's search calculated, and may be no true saddle."], "r²SCAN+rVV10": {"reaction_energy_with_the_by_product_in_the_gas_eV": 0.32}}], "notes_on_the_results": {"doubts": ["No bound state is given, since the lowest pose that seemed whole has one or more of its halogens bonded to the face, and so has reacted."]}}}, "inhibitor_on_the_clean_surfaces": {"Mo(110)": {"cell": "1.12 nm², 64 atoms before the gas, 3×3 k-points and 510 eV", "whole_molecule": {"held_by": "10 bonds between its C and the face's Mo and 1 bond between its N and the face's Mo", "shortest_distances_Å": {"its C to the face's Mo": 2.2, "its N to the face's Mo": 2.3}, "its_most_stretched_bond": "C–C, by 5%", "bader_charge_of_the_bound_molecule_e": -0.97, "binding_energy_eV": {"r²SCAN+rVV10": -3.47, "rev-vdW-DF2": -3.16, "optB88-vdW": -2.94, "spread": "0.53 eV (15%)"}, "vibrations": "calculated", "desorption": {"log10_prefactor_per_second_at_400_C": 18.8, "log10_rate_constant_per_second": {"r²SCAN+rVV10": [-14.3, -6.9, -2.2], "rev-vdW-DF2": [-11.3, -4.6, -0.3], "optB88-vdW": [-9.2, -2.9, 1.0], "spread": [5.1, 4.0, 3.2]}}}, "fastest_reaction_by_r²SCAN+rVV10_at_400_C": {"equation": "aniline → NHPh* + H*, by N–H scission", "doubts": ["Some of these results are doubtful; see the notes after them."], "sort": "scission of its N–H bond", "lengths_at_its_top_Å": {"N–H, parting": 1.4}, "bader_charge_of_the_gas's_atoms_at_its_end_e": -1.69, "barrier_eV": {"r²SCAN+rVV10": 0.92, "rev-vdW-DF2": 0.9, "optB88-vdW": 0.92, "spread": "0.02 eV (2%)"}, "top_eV": {"r²SCAN+rVV10": -2.55, "rev-vdW-DF2": -2.26, "optB88-vdW": -2.02, "spread": "0.53 eV (21%)"}, "reaction_energy_eV": {"r²SCAN+rVV10": -3.72, "rev-vdW-DF2": -3.34, "optB88-vdW": -3.16, "spread": "0.56 eV (15%)"}, "vibrations": "calculated", "log10_prefactor_per_second_at_400_C": 13.5, "notes_on_the_results": {"doubts": ["By r²SCAN+rVV10 at 400 °C its H could return within a second, so its rate holds only if that H is carried off.", "Its reaction energy is that of a lower form of the product, to which no way was calculated."]}}, "log10_rate_of_the_fastest_reaction_per_site_per_second": {"r²SCAN+rVV10": [5.3, 5.3, 5.3], "rev-vdW-DF2": [5.3, 5.3, 5.3], "optB88-vdW": [5.3, 5.3, 5.3], "spread": [0.0, 0.0, 0.0]}, "other_reactions": [{"equation": "aniline → C₆H₆N* + H*, by C–H scission", "r²SCAN+rVV10": {"reaction_energy_eV": -3.48}}]}, "H-terminated Si₃N₄": {"cell": "1.50 nm², 141 atoms before the gas, 1×1 k-points and 510 eV", "whole_molecule": {"held_by": "1 hydrogen bond between its N and the face's H", "shortest_distances_Å": {"its N to the face's H": 2.13}, "bader_charge_of_the_bound_molecule_e": 0.04, "binding_energy_eV": {"r²SCAN+rVV10": -0.63, "rev-vdW-DF2": -0.6, "optB88-vdW": -0.75, "HSE06-D3(BJ)": -0.75, "ωB97M-V": -0.71, "spread": "0.15 eV (24%)"}, "vibrations": "calculated", "desorption": {"log10_prefactor_per_second_at_400_C": 16.7, "log10_rate_constant_per_second": {"r²SCAN+rVV10": [11.9, 13.0, "at once"], "rev-vdW-DF2": [12.3, "at once", "at once"], "optB88-vdW": [10.8, 12.1, 12.9], "HSE06-D3(BJ)": [10.8, 12.1, 12.9], "ωB97M-V": [11.2, 12.5, 13.2], "spread": [1.5, null, null]}}}, "fastest_reaction_by_r²SCAN+rVV10_at_400_C": {"equation": "Si–H* + aniline → Si–NHPh* + H₂", "sort": "coupling of its N–H with the face's Si–H, which frees H₂", "lengths_at_its_top_Å": {"Si–H, parting": 1.79, "N–H, parting": 1.26, "H–H, forming": 1.02, "N–Si, forming": 1.96}, "barrier_eV": {"r²SCAN+rVV10": 2.32, "rev-vdW-DF2": 2.28, "optB88-vdW": 2.39, "HSE06-D3(BJ)": 2.38, "ωB97M-V": 2.51, "spread": "0.23 eV (10%)"}, "top_eV": {"r²SCAN+rVV10": 1.69, "rev-vdW-DF2": 1.68, "optB88-vdW": 1.64, "HSE06-D3(BJ)": 1.63, "ωB97M-V": 1.8, "spread": "0.17 eV (10%)"}, "reaction_energy_with_the_by_product_in_the_gas_eV": {"r²SCAN+rVV10": -0.64, "rev-vdW-DF2": -0.59, "optB88-vdW": -0.7, "HSE06-D3(BJ)": -0.67, "ωB97M-V": -0.68, "spread": "0.11 eV (17%)"}, "the_same_with_the_product_settled_to_a_lower_form_which_the_rates_do_not_use_eV": {"r²SCAN+rVV10": -0.75, "rev-vdW-DF2": -0.68, "optB88-vdW": -0.81, "HSE06-D3(BJ)": -0.79, "ωB97M-V": -0.79, "spread": "0.13 eV (17%)"}, "desorption_barrier_of_the_by_product_eV": {"r²SCAN+rVV10": 0.09, "rev-vdW-DF2": 0.09, "optB88-vdW": 0.12, "HSE06-D3(BJ)": 0.11, "ωB97M-V": 0.11, "spread": "0.03 eV"}, "vibrations": "calculated", "log10_prefactor_per_second_at_400_C": 12.2}, "log10_rate_of_the_fastest_reaction_per_site_per_second": {"r²SCAN+rVV10": [-15.5, -11.9, -9.6], "rev-vdW-DF2": [-15.3, -11.8, -9.5], "optB88-vdW": [-14.9, -11.5, -9.3], "HSE06-D3(BJ)": [-14.9, -11.4, -9.2], "ωB97M-V": [-16.6, -12.7, -10.3], "spread": [1.7, 1.3, 1.1]}, "other_reactions": [{"equation": "aniline → NHPh* + H*, by N–H scission, opening one of the face's Si–N bonds", "r²SCAN+rVV10": {"reaction_energy_eV": 1.08}, "notes_on_the_results": {"doubts": ["At 400 °C its product mostly falls back."]}}]}}, "inhibitor_layers": {"Mo(110)": {"form": "a layer of C₆H₆N from aniline, held by N–Mo and C–Mo bonds (aniline → C₆H₆N* + ½ H₂)", "molecules_in_the_cell": 4, "molecules_per_nm2": 2.6, "height_Å": 2.8, "bonds_to_the_face": {"N–Mo": {"for_each_molecule": 2.2, "mean_Å": 2.29}, "C–Mo": {"for_each_molecule": 9.5, "mean_Å": 2.43}}, "share_of_the_face_hidden_from_above": 0.93, "widest_opening_from_above_Å": 1.1, "widest_opening_with_one_missing_Å": 4.7, "energy_of_adding_the_first_eV": {"r²SCAN+rVV10": -3.3, "rev-vdW-DF2": -3.06, "optB88-vdW": -2.84, "spread": "0.46 eV (14%)"}, "loss_by_H₂": {"equation": "C₆H₆N* + H₂ → aniline + H*", "doubts": ["Some of these results are doubtful; see the notes after them."], "top_eV": {"r²SCAN+rVV10": 1.12, "rev-vdW-DF2": 1.14, "optB88-vdW": 1.23, "spread": "0.11 eV (10%)"}, "note": "In r²SCAN+rVV10 its top is crossed far faster than this, and the rate is set by the escape of what leaves.", "reaction_energy_with_the_by_product_adsorbed_eV": {"r²SCAN+rVV10": -0.27, "rev-vdW-DF2": -0.11, "optB88-vdW": -0.04, "spread": "0.23 eV (85%)"}, "reaction_energy_with_the_by_product_in_the_gas_eV": {"r²SCAN+rVV10": 2.42, "rev-vdW-DF2": 2.2, "optB88-vdW": 2.02, "spread": "0.40 eV (17%)"}, "the_same_with_the_product_settled_to_a_lower_form_which_the_rates_do_not_use_eV": {"r²SCAN+rVV10": 2.03, "rev-vdW-DF2": 1.83, "optB88-vdW": 1.66, "spread": "0.37 eV (18%)"}, "vibrations": "calculated", "notes_on_the_results": {"doubts": ["A stretch of its way has no located saddle, and a higher one may lie there.", "One of its bonds parts where no saddle was located, so its saddle is that of another stage.", "The layer is crowded, in that its weakest molecule gains 0.5 eV less than a lone one in r²SCAN+rVV10. Any one molecule's loss can relieve that, so a fast loss may only thin the layer."]}}}, "H-terminated Si₃N₄": {"no_layer": "No layer was built, since by r²SCAN+rVV10 the whole molecule leaves within a second even at 100 °C, and no reaction that was found would leave a lasting product within an hour at 1 kPa and up to 400 °C."}}, "precursor_on_a_full_layer": {"Mo(110)": {"cell": "1.54 nm², with 140 atoms in the slab and its layer, 2×2 k-points and a cutoff of 510 eV", "doubts": ["Some of these results are doubtful; see the notes after them."], "whole_molecule": {"held_by": "the charge that it has traded with the surface, with hydrogen bonding of its Cl to an inhibitor's H", "shortest_distances_Å": {"its Cl to an inhibitor's H": 2.27}, "height_of_its_Mo_above_the_undisturbed_layer's_highest_heavy_atom_Å": 3.3, "bader_charge_of_the_bound_molecule_e": -0.88, "binding_energy_eV": {"r²SCAN+rVV10": -2.32, "rev-vdW-DF2": -1.84, "optB88-vdW": -2.09, "spread": "0.48 eV (21%)"}, "vibrations": "estimated", "desorption": {"log10_prefactor_per_second_at_400_C": 16.8, "log10_rate_constant_per_second": {"r²SCAN+rVV10": [-4.1, 0.6, 3.5], "rev-vdW-DF2": [0.5, 4.1, 6.4], "optB88-vdW": [-2.0, 2.3, 4.9], "spread": [3.5, 2.9]}}}, "fastest_reaction_by_r²SCAN+rVV10_at_400_C": {"equation": "[C₆H₅N]H* + MoCl₅ → [C₆H₅N]MoCl₄* + HCl, where the inhibitor's group is in square brackets", "sort": "an attack at the inhibitor's own N–H", "lengths_at_its_top_Å": {"N–H, parting": 1.53, "H–Cl, forming": 1.43, "Mo–N, forming": 1.88}, "barrier_eV": {"r²SCAN+rVV10": 1.76, "rev-vdW-DF2": 1.5, "optB88-vdW": 1.49, "spread": "0.27 eV (15%)"}, "reaction_energy_with_the_by_product_in_the_gas_eV": {"r²SCAN+rVV10": -0.73, "rev-vdW-DF2": -0.54, "optB88-vdW": -0.74, "spread": "0.20 eV (27%)"}, "desorption_barrier_of_the_by_product_eV": {"r²SCAN+rVV10": 0.6, "rev-vdW-DF2": 0.57, "optB88-vdW": 0.63, "spread": "0.06 eV (10%)"}, "vibrations": "estimated", "log10_prefactor_per_second_at_400_C": 12.0}, "note_on_the_rates": "They take the molecule to wait as the bound ion, whose coverage isn't known. An empty site's rate, which is an upper limit, has a log10 of 2.3 at 400 °C in r²SCAN+rVV10.", "log10_rate_of_the_fastest_reaction_per_site_per_second": {"r²SCAN+rVV10": [-1.2, 1.1], "rev-vdW-DF2": [-2.4, 0.5, 0.4], "optB88-vdW": [-2.3, 0.9, 2.0]}, "notes_on_the_results": {"doubts": ["The bound precursor is partly or wholly an ion, with no bond to the face or the layer. Such ions repel, so this binding holds only for about one to a cell, and doesn't show that they would fill the sites. No hybrid checked that transfer of charge, which semilocal functionals tend to overstate."]}}}, "precursor_on_a_layer_with_one_molecule_missing": {"Mo(110)": {"cell": "1.54 nm², with 127 atoms in the slab and its layer, 2×2 k-points and a cutoff of 510 eV", "not_searched": ["No further reaction was searched, since in the learned potential the precursor reacts freely with the face itself."], "whole_molecule": {"held_by": "bonding of its Mo to the face's Mo and bonding of its Cl to the face's Mo", "shortest_distances_Å": {"its Cl to the face's Mo": 2.48, "its Mo to the face's Mo": 2.53}, "height_of_its_Mo_above_the_undisturbed_layer's_highest_heavy_atom_Å": -0.2, "bader_charge_of_the_bound_molecule_e": -2.05, "binding_energy_eV": {"r²SCAN+rVV10": -6.45, "rev-vdW-DF2": -5.9, "optB88-vdW": -5.85, "spread": "0.60 eV (9%)"}, "vibrations": "estimated", "desorption": {"log10_prefactor_per_second_at_400_C": 18.1, "log10_rate_constant_per_second": {"r²SCAN+rVV10": [-42.8, -29.2, -20.6], "rev-vdW-DF2": [-37.5, -25.1, -17.2], "optB88-vdW": [-37.0, -24.7, -16.9], "spread": [5.8, 4.5, 3.7]}}}, "fastest_reaction_by_r²SCAN+rVV10_at_400_C": {"equation": "MoCl₅ → MoCl₄* + Cl*", "doubts": ["Some of these results are doubtful; see the notes after them."], "sort": "scission of its Mo–Cl bond", "reaction_energy_eV": {"r²SCAN+rVV10": -6.49, "rev-vdW-DF2": -5.87, "optB88-vdW": -5.77, "spread": "0.72 eV (11%)"}, "vibrations": "from the clean face and estimated", "notes_on_the_results": {"doubts": ["No barrier was found on the path to its product, so its rate is an upper limit.", "That nothing hinders its way from the gas is the learned potential's finding alone."]}}, "log10_rate_of_the_fastest_reaction_per_site_per_second": {"r²SCAN+rVV10": [4.1, 4.1, 4.0], "rev-vdW-DF2": [4.1, 4.1, 4.0], "optB88-vdW": [4.1, 4.1, 4.0], "spread": [0.0, 0.0, 0.0]}}}, "comparison": {"about": "These are calculated steps on ideal slabs, and no forecast of whether or where a film grows, even where the methods agree. A rule that we built on such steps called 22 of 50 published cases of selective deposition rightly (44%), where always saying “no selectivity” gets 25. What follows comes from the same states as the rates above. The precursor's uptake is how often an empty site gains it for at least a second. Where the bound molecule stays that long, every collision is assumed to count, less any that a calculated saddle before that state turns back. Otherwise it's the collisions times the chance of its likeliest reaction that leaves its central atom there. It has a range where a product can fall back or carry that atom off, or where the whole molecule, if it ignored its neighbours, would fill most sites but leaves within a second, as the further step that uses that state up takes a second or no time. Where r²SCAN+rVV10 has a by-product leave within that second, its calculated exit is the further step, and gives no range. By our own criterion the inhibitor stays where a lone molecule takes the layer's form within 100 s at 100 Pa, and then can't return to the gas within a second. A form that loses an H to a metal, or an acidic one to a bare metallic nitride's N or a metal's adsorbed O (whose hop to the metal is assumed), stays instead unless it's over 0.2 eV uphill in free energy, with that H adsorbed or gone as H₂ at 0.1 Pa, and always where we lack the H's energy. The layer is then taken to be complete, unless heat removes one of its molecules, or takes one over the top of a scission on a metal (other than a β hydrogen's), within a second, which may only thin it, and the precursor then has no rate. Nor has it where a form that wouldn't last crosses such a top, or loses one of two fragments other than H, sooner than it returns to the gas. Otherwise, where no form stays the surface is taken to be clean, though a few molecules may still break there, and where only another form does, whose layer wasn't calculated, the precursor has no rate. A layer is full by our own cut-off on what a further molecule gains, and a missing molecule's site is as it was before the inhibitor came. Further bonds, cross-links and reactions of a molecule's leftover ligands are left out, and only a few sorts of loss were searched. A form that has given off a by-product is assumed not to return, though on a hydroxylated oxide it might, by taking a neighbouring OH's proton.", "the_inhibitor's_fate": {"Mo(110)": {"note": "These leave out its decomposition, which has no calculated rate.", "r²SCAN+rVV10": ["stays unless it decomposes", "stays unless it decomposes", "stays unless it decomposes"], "rev-vdW-DF2": ["stays unless it decomposes", "stays unless it decomposes", "stays unless it decomposes"], "optB88-vdW": ["stays unless it decomposes", "stays unless it decomposes", "stays unless it decomposes"]}, "H-terminated Si₃N₄": {"r²SCAN+rVV10": ["reacts too slowly to stay", "reacts too slowly to stay", "reacts too slowly to stay"], "rev-vdW-DF2": ["reacts too slowly to stay", "reacts too slowly to stay", "reacts too slowly to stay"], "optB88-vdW": ["reacts too slowly to stay", "reacts too slowly to stay", "reacts too slowly to stay"], "HSE06-D3(BJ)": ["reacts too slowly to stay", "reacts too slowly to stay", "reacts too slowly to stay"], "ωB97M-V": ["reacts too slowly to stay", "reacts too slowly to stay", "reacts too slowly to stay"]}}, "log10_of_the_precursor's_uptake_on_Mo(110)_over_that_on_H-terminated Si₃N₄": {"without the inhibitor": {"r²SCAN+rVV10": ["9.1 to 10.2", 8.8, 7.9], "rev-vdW-DF2": [10.7, 9.2, 8.2], "optB88-vdW": [9.6, 8.4, 7.6], "spread": [1.6, 0.8, 0.6]}}, "at_400_C": {"the inhibitor": "By r²SCAN+rVV10, on Mo(110) the inhibitor stays unless it decomposes, and on H-terminated Si₃N₄ it reacts too slowly to stay. On Mo(110) no rate is given for the layer's loss by heat. The film's own surface is like Mo(110), so in this model further doses of the inhibitor would fare on the film as they do there.", "without the inhibitor": "By r²SCAN+rVV10, on Mo(110) the precursor binds by 6.8 eV and stays, and is assumed to be taken up at every collision, which is an upper limit, as any barrier on its way in is left out. On H-terminated Si₃N₄ the precursor is taken up by reacting (Si–H* + MoCl₅ → Si–MoCl₄* + HCl), at very roughly 10^-5 s⁻¹. On H-terminated Si₃N₄ the top is approximate, so the rate is rough. Its calculated uptake is at least tenfold faster on Mo(110) by all 3 methods."}}, "run_times": {"about": "Measured hours of all the calculations that this pair draws on, most of which other records share. A card is a GPU.", "programs": ["dft", "dft", "PET-MAD-S 1.6.0", "simple-dftd3 1.7"], "r²SCAN+rVV10": {"core_hours": 1287.3, "card_hours": 0.94}, "rev-vdW-DF2": {"core_hours": 105.7}, "optB88-vdW": {"core_hours": 103.76}, "HSE06-D3(BJ)": {"core_hours": 50.09}, "ωB97M-V": {"core_hours": 70.88}, "searches, and other runs": {"core_hours": 348.56, "card_hours": 0.23}}}